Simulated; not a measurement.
{"series": "recombinative desorption, as the site changes (reaction: H* + H* → H₂(g); crystal: Si; face: (001)-2×1; cover of the other sites: none; a guest atom: with one As atom just under the site)", "what_changes": "the site", "about": "These values are gathered from the members' own records, and the series may have further members that aren't given here. A pair of members is compared in the methods that have both. The methods disagree on it if two put it in opposite orders, each by more than any stated margin, and it's otherwise too close to tell if one is within that margin. Signs are counted likewise. A percentage is null where the mean size is within the margin. Agreement between methods doesn't show that they're right.", "quantities": [{"quantity": "the barrier from the lowest earlier minimum on the surface to the saddle, in eV", "methods_and_checks": ["Plane-wave PAW DFT on slabs in the DFT code, with no zero-point terms. A learned potential proposed the structures, r²SCAN+rVV10 converged them, and any other method is a single point on those. This sort of step missed our check against measurements. Against 6 measured barriers to the desorption of H₂ from Si, Ge and diamond, and of HCl and HBr from Ge, with zero-point terms added and the lowest of our mechanisms for each, r²SCAN+rVV10 was off by 0.33 eV on average (15% of their mean size), and too high in 4. On the same structures the error was 0.34 eV (15%) in HSE06-D3(BJ), 0.43 eV (19%) in rev-vdW-DF2, 0.49 eV (21%) in RPBE. Of 8 differences over 0.3 eV between those cases, r²SCAN+rVV10 had the right sign in 8, and was off by 0.63 eV (39%) on average. Most of the references rest on desorption peaks with an assumed prefactor, and are uncertain by about 15%. The largest misses, on diamond, are each for one mechanism. RPBE has no dispersion term, so can put a state that dispersion binds, as it does a large adsorbed molecule, far too high. The methods' agreement is therefore also counted without it."], "members": [{"member": "at neighbouring atoms of two dimers in one row (Si–H and Si–H)", "note": "Its own record lists a doubt. In one of its states a bare dimer is flat, and the methods disagree on what that costs. The program warned of one of its states in rev-vdW-DF2 and RPBE.", "r²SCAN+rVV10": 2.36, "HSE06-D3(BJ)": 2.38, "rev-vdW-DF2": 2.3, "RPBE": 2.35}, {"member": "at the two atoms of one dimer (Si–H and Si–H)", "r²SCAN+rVV10": 2.64, "HSE06-D3(BJ)": 2.6, "rev-vdW-DF2": 2.45, "RPBE": 2.47}], "agreement": {"margin": 0.03, "all methods but RPBE": {"on_each_member's_sign": {"agree": 2, "disagree": 0}, "on_each_pair's_order": {"agree": 1, "disagree": 0}}, "all methods": {"on_each_member's_sign": {"agree": 2, "disagree": 0}, "on_each_pair's_order": {"agree": 1, "disagree": 0}}, "HSE06-D3(BJ) against r²SCAN+rVV10": {"on_each_member's_sign": {"agree": 2, "disagree": 0}, "on_each_pair's_order": {"agree": 1, "disagree": 0}, "mean_difference": -0.01, "mean_absolute_difference_as_percent_of_the_mean_size": 1.2, "mean_absolute_difference_in_changes_between_members_as_percent_of_their_mean_size": 21.4}, "rev-vdW-DF2 against r²SCAN+rVV10": {"on_each_member's_sign": {"agree": 2, "disagree": 0}, "on_each_pair's_order": {"agree": 1, "disagree": 0}, "mean_difference": -0.125, "mean_absolute_difference_as_percent_of_the_mean_size": 5.0, "mean_absolute_difference_in_changes_between_members_as_percent_of_their_mean_size": 46.4}, "RPBE against r²SCAN+rVV10": {"on_each_member's_sign": {"agree": 2, "disagree": 0}, "on_each_pair's_order": {"agree": 1, "disagree": 0}, "mean_difference": -0.09, "mean_absolute_difference_as_percent_of_the_mean_size": 3.6, "mean_absolute_difference_in_changes_between_members_as_percent_of_their_mean_size": 57.1}}}, {"quantity": "the largest rise on the whole way from the reactants to the products, any desorption included, in eV", "methods_and_checks": ["Plane-wave PAW DFT on slabs in the DFT code, with no zero-point terms. A learned potential proposed the structures, r²SCAN+rVV10 converged them, and any other method is a single point on those. This sort of step missed our check against measurements. Against 6 measured barriers to the desorption of H₂ from Si, Ge and diamond, and of HCl and HBr from Ge, with zero-point terms added and the lowest of our mechanisms for each, r²SCAN+rVV10 was off by 0.33 eV on average (15% of their mean size), and too high in 4. On the same structures the error was 0.34 eV (15%) in HSE06-D3(BJ), 0.43 eV (19%) in rev-vdW-DF2, 0.49 eV (21%) in RPBE. Of 8 differences over 0.3 eV between those cases, r²SCAN+rVV10 had the right sign in 8, and was off by 0.63 eV (39%) on average. Most of the references rest on desorption peaks with an assumed prefactor, and are uncertain by about 15%. The largest misses, on diamond, are each for one mechanism. RPBE has no dispersion term, so can put a state that dispersion binds, as it does a large adsorbed molecule, far too high. The methods' agreement is therefore also counted without it."], "members": [{"member": "at neighbouring atoms of two dimers in one row (Si–H and Si–H)", "note": "Its own record lists a doubt. In one of its states a bare dimer is flat, and the methods disagree on what that costs. The program warned of one of its states in rev-vdW-DF2 and RPBE.", "r²SCAN+rVV10": 2.36, "HSE06-D3(BJ)": 2.38, "rev-vdW-DF2": 2.3, "RPBE": 2.35}, {"member": "at the two atoms of one dimer (Si–H and Si–H)", "r²SCAN+rVV10": 2.64, "HSE06-D3(BJ)": 2.6, "rev-vdW-DF2": 2.45, "RPBE": 2.47}], "agreement": {"margin": 0.03, "all methods but RPBE": {"on_each_member's_sign": {"agree": 2, "disagree": 0}, "on_each_pair's_order": {"agree": 1, "disagree": 0}}, "all methods": {"on_each_member's_sign": {"agree": 2, "disagree": 0}, "on_each_pair's_order": {"agree": 1, "disagree": 0}}, "HSE06-D3(BJ) against r²SCAN+rVV10": {"on_each_member's_sign": {"agree": 2, "disagree": 0}, "on_each_pair's_order": {"agree": 1, "disagree": 0}, "mean_difference": -0.01, "mean_absolute_difference_as_percent_of_the_mean_size": 1.2, "mean_absolute_difference_in_changes_between_members_as_percent_of_their_mean_size": 21.4}, "rev-vdW-DF2 against r²SCAN+rVV10": {"on_each_member's_sign": {"agree": 2, "disagree": 0}, "on_each_pair's_order": {"agree": 1, "disagree": 0}, "mean_difference": -0.125, "mean_absolute_difference_as_percent_of_the_mean_size": 5.0, "mean_absolute_difference_in_changes_between_members_as_percent_of_their_mean_size": 46.4}, "RPBE against r²SCAN+rVV10": {"on_each_member's_sign": {"agree": 2, "disagree": 0}, "on_each_pair's_order": {"agree": 1, "disagree": 0}, "mean_difference": -0.09, "mean_absolute_difference_as_percent_of_the_mean_size": 3.6, "mean_absolute_difference_in_changes_between_members_as_percent_of_their_mean_size": 57.1}}}, {"quantity": "the reaction energy, in eV", "methods_and_checks": ["Plane-wave PAW DFT on slabs in the DFT code, with no zero-point terms. A learned potential proposed the structures, r²SCAN+rVV10 converged them, and any other method is a single point on those. This sort of step missed our check against measurements. Against 6 measured barriers to the desorption of H₂ from Si, Ge and diamond, and of HCl and HBr from Ge, with zero-point terms added and the lowest of our mechanisms for each, r²SCAN+rVV10 was off by 0.33 eV on average (15% of their mean size), and too high in 4. On the same structures the error was 0.34 eV (15%) in HSE06-D3(BJ), 0.43 eV (19%) in rev-vdW-DF2, 0.49 eV (21%) in RPBE. Of 8 differences over 0.3 eV between those cases, r²SCAN+rVV10 had the right sign in 8, and was off by 0.63 eV (39%) on average. Most of the references rest on desorption peaks with an assumed prefactor, and are uncertain by about 15%. The largest misses, on diamond, are each for one mechanism. RPBE has no dispersion term, so can put a state that dispersion binds, as it does a large adsorbed molecule, far too high. The methods' agreement is therefore also counted without it."], "members": [{"member": "at neighbouring atoms of two dimers in one row (Si–H and Si–H)", "note": "Its own record lists a doubt. In one of its states a bare dimer is flat, and the methods disagree on what that costs. The program warned of one of its states in HSE06-D3(BJ).", "r²SCAN+rVV10": 2.04, "HSE06-D3(BJ)": 2.03, "rev-vdW-DF2": 1.72, "RPBE": 1.6}, {"member": "at the two atoms of one dimer (Si–H and Si–H)", "note": "The program warned of one of its states in HSE06-D3(BJ).", "r²SCAN+rVV10": 2.14, "HSE06-D3(BJ)": 2.13, "rev-vdW-DF2": 1.82, "RPBE": 1.69}], "agreement": {"margin": 0.03, "all methods but RPBE": {"on_each_member's_sign": {"agree": 2, "disagree": 0}, "on_each_pair's_order": {"agree": 1, "disagree": 0}}, "all methods": {"on_each_member's_sign": {"agree": 2, "disagree": 0}, "on_each_pair's_order": {"agree": 1, "disagree": 0}}, "HSE06-D3(BJ) against r²SCAN+rVV10": {"on_each_member's_sign": {"agree": 2, "disagree": 0}, "on_each_pair's_order": {"agree": 1, "disagree": 0}, "mean_difference": -0.01, "mean_absolute_difference_as_percent_of_the_mean_size": 0.5, "mean_absolute_difference_in_changes_between_members_as_percent_of_their_mean_size": 0.0}, "rev-vdW-DF2 against r²SCAN+rVV10": {"on_each_member's_sign": {"agree": 2, "disagree": 0}, "on_each_pair's_order": {"agree": 1, "disagree": 0}, "mean_difference": -0.32, "mean_absolute_difference_as_percent_of_the_mean_size": 15.3, "mean_absolute_difference_in_changes_between_members_as_percent_of_their_mean_size": 0.0}, "RPBE against r²SCAN+rVV10": {"on_each_member's_sign": {"agree": 2, "disagree": 0}, "on_each_pair's_order": {"agree": 1, "disagree": 0}, "mean_difference": -0.445, "mean_absolute_difference_as_percent_of_the_mean_size": 21.3, "mean_absolute_difference_in_changes_between_members_as_percent_of_their_mean_size": 10.0}}}]}